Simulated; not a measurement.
{"material": "amorphous SiO₂/largely crystalline HfO₂ with an oxide layer of 75% Mo and 25% Pa", "family": "dipole layers between amorphous silica and largely crystalline hafnia", "design": {"dopant": "Pa", "codopant": "Mo", "share": 75}, "added_cations_1e14_per_cm2": {"Mo": 5.44, "Pa": 1.81}, "method": "Learned potentials made this structure. NEP89 quenched the two films, and PET-MAD relaxed them, and then, with every mass set to 25 u, melted the middle of the stack at 5000 K, held it at 3200 K for 4.5 ps, cooled it to 1400 K in 9 ps and then to 100 K, and relaxed it. r²SCAN at 500 eV (PAW, Γ point, dipole correction) then relaxed it for up to 12 steps, towards 0.12 eV/Å. Atoms tagged 0 stayed where the potentials put them, and those tagged 2 moved as one body. The undoped stacks' and crystalline oxides' values were calculated beforehand in the DFT code, with the same PAW files. A threshold shift is the vacuum step of a blank, which is the same stack with a layer of HfO₂, less this stack's.", "check_against_measurements": "This method missed its check: for six elements, differences between mean shifts were 0.32 V off, where 0.25 was allowed and predicting no change gives 0.44. That supports a large change's direction, and not its size. The other quantities are unchecked. No measured shift was compared for Mo. No measured shift was compared for Pa.", "limits": "There is no silicon channel, gate metal or fixed charge, and the layer was put at the interface by hand. The potentials have no explicit long-range electrostatics. PET-MAD's energies favour large dipoles more than r²SCAN's do, so it probably exaggerates differences between layers. The slab's free faces can set its gap. The melt's height is fixed by an assumed volume for each oxide, which the added thickness mostly repeats.", "note": "This is one small glass. Its step scatters from glass to glass by 0.6 to 1.2 V, depending on the layer, so only the mean of many is a prediction. A state's shares are as the DFT code divides it among the atoms, and another division would give other shares.", "zero_of_the_shifts": "The blank only adds HfO₂ to HfO₂, which should shift nothing, yet its vacuum step lies 0.26 ± 0.05 V from that of the stack with no layer, for an unknown cause. So the zero of these shifts is unsure by about that much, and those from the blank were mostly more negative than the measured ones. This layer's mean shift is negative from the blank and positive from the stack with no layer, so the calculation doesn't show which way it moves a threshold.", "threshold_shift_of_all_cells_V": {"mean": -0.238, "standard_error": 0.08, "cells": 124, "mean_from_the_stack_with_no_layer": 0.026}, "r2SCAN": {"vacuum_step_hafnia_less_silica_eV": -1.389, "slab_gap_eV": 2.092, "highest_filled_state_shares": {"O": 0.95, "Si": 0.0, "Hf": 0.05, "Mo": 0.0, "Pa": 0.0}, "lowest_empty_state_shares": {"O": 0.37, "Si": 0.0, "Hf": 0.01, "Mo": 0.59, "Pa": 0.02}, "threshold_shift_V": -0.072, "largest_force_left_eV_per_angstrom": 0.685, "dopants": {"Mo": {"effective_coordination_number": 4.16, "oxygen_bond_angstrom": 1.813, "share_of_its_oxygens_on_Si": 0.16, "share_of_its_oxygens_on_Hf": 0.28}, "Pa": {"effective_coordination_number": 3.36, "oxygen_bond_angstrom": 2.043, "share_of_its_oxygens_on_Si": 0.0, "share_of_its_oxygens_on_Hf": 0.22}}, "Si_O_Si_bridges": 46, "oxygens_on_one_Si": 4, "O_O_bonds": 0}, "structure_from_the_learned_potentials": {"cell_angstrom": [10.5, 10.5, 31.0], "elements": "O Si O O O O O O O O O O O Si Si Si O O Si Si O O O O Si Si O Si Si O Si O Si O O O O Si O Si Si O O O Si O O O O O Si O O O O O O O Si O Si O Si O O Si Si Si Si O O O Hf O O Hf Hf O O O O O O O O O O O O Hf O O O Hf O Hf O O O O O O Hf O Hf O O Hf Hf Hf O O Hf O O O Hf Hf O O O O Hf O Hf Hf O Hf O Hf O Hf O O Hf Hf O O O Hf O O O Hf O Mo O O O Mo O O Mo O O O Pa O O O O O Mo O O O O O Mo O Mo Pa O O O", "tags": "0110011100010000110011011111000110010011100000101001011000011110001100111112112222211121222111121121222111221121222211221121212211222112221112121111111111111111111111111111111", "positions_angstrom": [[9.02, 7.674, 6.299], [8.053, 7.876, 12.381], [3.226, 8.009, 11.153], [6.569, 7.898, 8.909], [5.704, 0.952, 7.951], [3.943, 8.308, 13.666], [6.935, 6.71, 12.657], [2.515, 1.627, 10.107], [7.184, 9.766, 6.361], [5.627, 4.313, 5.733], [6.888, 3.154, 7.618], [3.608, 7.402, 18.116], [9.786, 10.264, 6.258], [10.114, 6.482, 6.637], [3.222, 9.884, 6.579], [6.782, 3.162, 5.989], [9.455, 7.56, 13.159], [7.332, 4.108, 14.899], [4.653, 4.762, 6.999], [9.652, 3.538, 6.274], [5.542, 6.084, 10.572], [1.004, 6.734, 10.729], [3.261, 10.345, 8.131], [5.826, 2.7, 9.991], [5.718, 5.728, 12.159], [2.027, 7.823, 10.034], [1.672, 9.427, 9.89], [0.132, 6.506, 13.622], [9.175, 4.836, 8.895], [6.327, 1.685, 5.499], [5.993, 0.391, 6.427], [7.102, 10.165, 10.296], [3.628, 9.117, 12.299], [0.166, 2.249, 6.132], [3.303, 5.57, 6.574], [0.103, 5.199, 12.652], [5.41, 5.811, 7.964], [2.508, 6.942, 6.991], [4.955, 9.869, 11.786], [5.634, 2.75, 11.601], [7.724, 8.839, 9.588], [2.224, 7.022, 8.584], [3.272, 8.268, 6.499], [9.987, 6.098, 8.229], [8.67, 9.215, 6.789], [1.891, 0.118, 5.958], [8.404, 7.955, 10.783], [4.352, 3.371, 7.835], [7.35, 6.671, 15.389], [10.084, 5.055, 5.827], [0.534, 0.724, 6.661], [9.937, 4.525, 10.273], [1.067, 7.062, 6.28], [2.522, 10.236, 12.755], [6.172, 4.152, 12.21], [8.748, 9.251, 8.411], [8.274, 3.358, 5.418], [9.363, 3.619, 7.857], [5.638, 2.512, 8.424], [4.036, 2.733, 11.871], [6.494, 10.352, 11.799], [9.099, 1.223, 19.862], [0.657, 5.181, 11.116], [4.597, 10.316, 5.859], [0.81, 0.624, 8.291], [6.348, 6.304, 9.164], [2.508, 2.714, 11.338], [3.297, 6.842, 13.923], [2.168, 0.381, 9.181], [7.698, 5.417, 9.159], [7.4, 9.354, 12.75], [1.947, 4.182, 10.922], [0.461, 7.518, 20.169], [0.308, 8.872, 21.796], [7.46, 8.854, 21.862], [2.092, 0.78, 25.15], [2.076, 10.234, 21.425], [1.698, 6.964, 13.513], [3.841, 7.179, 25.582], [3.841, 9.986, 25.522], [7.34, 9.988, 25.53], [7.343, 1.929, 25.58], [3.842, 4.736, 25.527], [3.798, 0.876, 21.676], [7.324, 6.142, 21.714], [3.903, 3.617, 21.931], [9.082, 4.783, 23.574], [0.628, 7.367, 18.055], [9.09, 7.504, 23.766], [9.091, 0.782, 25.152], [5.59, 10.031, 23.568], [2.119, 9.0, 19.812], [0.391, 6.146, 21.732], [5.615, 10.361, 21.418], [7.395, 0.889, 21.676], [2.092, 6.03, 25.154], [1.996, 8.678, 16.347], [9.018, 9.054, 19.693], [9.081, 10.031, 23.568], [10.244, 6.08, 15.172], [7.34, 4.738, 25.535], [5.591, 4.782, 23.573], [5.593, 0.781, 25.154], [2.108, 1.095, 19.772], [5.582, 5.056, 21.43], [3.797, 8.874, 21.89], [3.841, 1.927, 25.58], [0.342, 3.367, 24.054], [0.333, 2.451, 20.164], [2.126, 5.036, 21.505], [2.089, 4.778, 23.572], [7.144, 3.358, 18.267], [3.844, 8.616, 24.051], [2.092, 2.252, 23.762], [5.592, 7.504, 23.768], [2.089, 10.027, 23.567], [3.93, 7.626, 20.247], [9.143, 5.079, 21.473], [0.339, 9.986, 25.52], [0.342, 7.179, 25.58], [9.195, 3.728, 19.983], [5.625, 1.423, 19.968], [0.342, 8.616, 24.05], [6.038, 2.387, 16.417], [7.342, 3.372, 24.057], [9.12, 10.309, 21.421], [7.343, 7.18, 25.582], [3.842, 3.367, 24.054], [0.33, 3.632, 21.937], [7.488, 2.383, 20.18], [0.343, 1.927, 25.579], [9.09, 6.033, 25.157], [5.594, 2.254, 23.768], [9.356, 8.48, 16.141], [7.323, 7.583, 20.237], [5.593, 6.032, 25.158], [9.092, 2.255, 23.766], [0.34, 4.737, 25.525], [5.638, 6.47, 19.893], [3.741, 2.362, 20.296], [0.372, 0.923, 21.611], [2.092, 7.501, 23.764], [3.668, 2.505, 18.039], [7.341, 8.621, 24.054], [9.154, 2.333, 15.927], [2.255, 7.089, 17.08], [2.083, 3.631, 20.08], [1.595, 2.178, 12.56], [0.04, 10.297, 17.837], [9.013, 9.362, 17.749], [5.149, 3.895, 19.701], [3.196, 6.467, 15.493], [7.712, 3.264, 16.297], [2.179, 6.461, 20.05], [6.441, 1.445, 12.186], [1.372, 0.457, 15.35], [0.568, 3.755, 16.415], [0.657, 2.476, 18.013], [3.871, 1.349, 14.563], [8.836, 4.858, 16.954], [5.643, 8.963, 20.001], [7.791, 10.467, 17.447], [5.191, 3.414, 17.815], [9.134, 6.556, 20.043], [7.245, 3.612, 21.787], [4.325, 5.876, 13.041], [3.919, 6.172, 21.746], [7.981, 7.543, 17.932], [8.67, 6.687, 16.38], [3.978, 10.339, 17.684], [2.294, 1.155, 14.024], [2.19, 0.152, 17.64], [1.745, 5.22, 17.248], [4.948, 4.869, 17.023], [1.737, 2.969, 15.029]]}, "structure_after_r2SCAN": {"cell_angstrom": [10.5, 10.5, 31.0], "elements": "O Si O O O O O O O O O O O Si Si Si O O Si Si O O O O Si Si O Si Si O Si O Si O O O O Si O Si Si O O O Si O O O O O Si O O O O O O O Si O Si O Si O O Si Si Si Si O O O Hf O O Hf Hf O O O O O O O O O O O O Hf O O O Hf O Hf O O O O O O Hf O Hf O O Hf Hf Hf O O Hf O O O Hf Hf O O O O Hf O Hf Hf O Hf O Hf O Hf O O Hf Hf O O O Hf O O O Hf O Mo O O O Mo O O Mo O O O Pa O O O O O Mo O O O O O Mo O Mo Pa O O O", "tags": "0110011100010000110011011111000110010011100000101001011000011110001100111112112222211121222111121121222111221121222211221121212211222112221112121111111111111111111111111111111", "positions_angstrom": [[9.02, 7.674, 6.299], [8.132, 7.829, 12.385], [3.247, 7.984, 11.17], [6.569, 7.898, 8.909], [5.704, 0.952, 7.951], [4.065, 8.103, 13.692], [7.006, 6.669, 12.674], [2.591, 1.634, 10.055], [7.184, 9.766, 6.361], [5.627, 4.313, 5.733], [6.888, 3.154, 7.618], [4.009, 6.637, 18.032], [9.786, 10.264, 6.258], [10.114, 6.482, 6.637], [3.222, 9.884, 6.579], [6.782, 3.162, 5.989], [9.542, 7.487, 13.152], [7.926, 3.451, 14.789], [4.653, 4.762, 6.999], [9.652, 3.538, 6.274], [5.588, 6.062, 10.576], [1.036, 6.704, 10.719], [3.261, 10.345, 8.131], [5.896, 2.68, 9.977], [5.831, 5.659, 12.133], [2.05, 7.816, 10.04], [1.697, 9.426, 9.911], [0.233, 6.426, 13.581], [9.175, 4.836, 8.895], [6.327, 1.685, 5.499], [5.993, 0.391, 6.427], [7.122, 10.127, 10.315], [3.725, 8.984, 12.376], [0.166, 2.249, 6.132], [3.303, 5.57, 6.574], [0.151, 5.136, 12.608], [5.41, 5.811, 7.964], [2.508, 6.942, 6.991], [5.028, 9.771, 11.864], [5.73, 2.724, 11.583], [7.74, 8.814, 9.593], [2.224, 7.022, 8.584], [3.272, 8.268, 6.499], [9.987, 6.098, 8.229], [8.67, 9.215, 6.789], [1.891, 0.118, 5.958], [8.436, 7.916, 10.775], [4.352, 3.371, 7.835], [7.722, 5.987, 15.541], [10.084, 5.055, 5.827], [0.534, 0.724, 6.661], [9.957, 4.506, 10.253], [1.067, 7.062, 6.28], [2.661, 10.1, 12.963], [6.334, 4.102, 12.183], [8.748, 9.251, 8.411], [8.274, 3.358, 5.418], [9.363, 3.619, 7.857], [5.638, 2.512, 8.424], [4.124, 2.784, 11.808], [6.554, 10.298, 11.83], [9.729, 0.512, 19.914], [0.692, 5.144, 11.079], [4.597, 10.316, 5.859], [0.81, 0.624, 8.291], [6.348, 6.304, 9.164], [2.594, 2.687, 11.305], [3.394, 6.632, 13.852], [2.168, 0.381, 9.181], [7.698, 5.417, 9.159], [7.496, 9.313, 12.763], [1.969, 4.13, 10.91], [0.985, 6.836, 20.193], [0.921, 8.158, 21.828], [8.057, 8.154, 21.858], [2.696, 0.055, 25.151], [2.678, 9.517, 21.446], [1.805, 6.875, 13.474], [4.445, 6.454, 25.583], [4.445, 9.261, 25.524], [7.944, 9.263, 25.531], [7.947, 1.204, 25.582], [4.446, 4.012, 25.529], [4.406, 0.166, 21.691], [7.888, 5.444, 21.72], [4.527, 2.913, 21.936], [9.686, 4.058, 23.575], [1.028, 6.786, 18.035], [9.694, 6.779, 23.768], [9.695, 0.057, 25.154], [6.194, 9.306, 23.57], [2.657, 8.339, 19.78], [0.949, 5.446, 21.741], [6.221, 9.656, 21.417], [7.993, 0.19, 21.673], [2.696, 5.306, 25.156], [2.468, 8.202, 16.43], [9.7, 8.338, 19.753], [9.684, 9.307, 23.57], [10.467, 5.931, 15.116], [7.943, 4.014, 25.537], [6.194, 4.058, 23.574], [6.197, 0.056, 25.155], [2.685, 0.423, 19.837], [6.156, 4.354, 21.431], [4.362, 8.146, 21.858], [4.445, 1.202, 25.581], [0.946, 2.642, 24.056], [0.932, 1.746, 20.27], [2.7, 4.366, 21.509], [2.693, 4.053, 23.573], [7.704, 2.684, 18.252], [4.447, 7.892, 24.053], [2.696, 1.527, 23.764], [6.196, 6.779, 23.77], [2.693, 9.302, 23.568], [4.491, 6.92, 20.19], [9.7, 4.369, 21.479], [0.943, 9.261, 25.521], [0.946, 6.454, 25.581], [9.782, 3.009, 20.008], [6.22, 0.732, 19.978], [0.946, 7.891, 24.052], [6.591, 1.775, 16.357], [7.946, 2.647, 24.058], [9.722, 9.608, 21.463], [7.947, 6.455, 25.584], [4.446, 2.643, 24.055], [0.922, 2.941, 21.958], [8.099, 1.673, 20.161], [0.947, 1.202, 25.58], [9.694, 5.308, 25.159], [6.198, 1.529, 23.77], [9.615, 7.995, 16.214], [7.89, 6.871, 20.238], [6.197, 5.307, 25.16], [9.696, 1.531, 23.768], [0.944, 4.012, 25.527], [6.207, 5.764, 19.874], [4.345, 1.661, 20.317], [0.978, 0.211, 21.693], [2.696, 6.776, 23.766], [4.23, 1.756, 18.01], [7.945, 7.896, 24.056], [9.665, 1.66, 15.937], [2.603, 6.495, 17.033], [2.687, 2.943, 20.119], [1.783, 1.993, 12.518], [0.596, 9.708, 17.822], [9.562, 8.792, 17.844], [5.7, 3.213, 19.679], [3.365, 6.017, 15.349], [8.249, 2.655, 16.232], [2.71, 5.789, 20.045], [6.479, 1.395, 12.177], [2.045, 0.743, 15.685], [1.189, 2.878, 16.448], [1.207, 1.864, 18.149], [4.336, 1.34, 14.236], [9.402, 4.224, 16.867], [6.226, 8.258, 20.006], [8.31, 9.9, 17.733], [5.743, 2.717, 17.817], [9.695, 5.823, 20.042], [7.828, 2.906, 21.764], [4.4, 5.718, 12.931], [4.489, 5.48, 21.707], [8.475, 6.904, 18.036], [9.081, 6.078, 16.473], [4.551, 9.539, 17.852], [2.701, 1.19, 14.009], [2.792, -0.513, 17.736], [2.078, 4.61, 17.126], [5.449, 4.173, 17.038], [2.211, 3.0, 14.709]]}, "run_times": ["melt and quench of 2 cells with the learned potential PET-MAD, 64 runs (175 atoms): 2,319 to 5,600 s each on 4 vCPUs (AMD EPYC, Intel Xeon).", "r²SCAN relaxation, 127 runs (175 atoms): 278 to 2,631 s each on 16 vCPUs (AMD EPYC, Intel Xeon).", "HSE06 single point, 4 runs (175 atoms): 526 to 1,227 s each on 16 vCPUs (AMD EPYC, Intel Xeon)."]}